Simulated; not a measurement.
{"material": "amorphous Ga₀.₉Be₀.₁O₁.₄₅ on GaN", "family": "amorphous insulators on GaN and silicon carbide", "design": {"channel": "GaN", "host": "Ga", "guest": "Be", "share": 0.1, "nitrogen": 0}, "what": "band alignment of amorphous Ga₀.₉Be₀.₁O₁.₄₅ on GaN(0001)", "method": "The line-up is the mean of 10 stacks in r²SCAN, and the insulator's edges are the median of 6 vibrating cells in dielectric-dependent PBE0. All were quenched with the learned potential PET-MAD. The channel's edges are HSE06's, with spin–orbit coupling. The code is our DFT code, but for the channel's lattice and spin–orbit shift and the permittivity, which are VASP's. The interfaces are abrupt, with no interlayer. A stack has a gap if r²SCAN gives it over 0.3 eV at its one k-point. The others are averaged in, and the barriers are unsound if they are the majority. The optical permittivity is from r²SCAN in VASP.", "check_against_measurements": {"summary": "Barriers for holes were compared with 18 photoemission values from three groups, mostly of simple oxides on GaN. A change of insulator within one group's values was 0.63 eV off, against 1.03 eV for predicting no change, but among the metal oxides alone it was hardly better than predicting no change. Barriers for electrons failed the same check (1.6 eV off, no better than no change), and oxynitrides, the interface's own dipole and the other properties are unchecked.", "properties": {"barrier for holes": {"bar": "missed, with an error in a change of 0.63 eV, where 0.5 was allowed and predicting no change gives 1.03", "least_change_taken_as_resolved": "0.65 eV"}}, "failed": {"barrier for electrons": "an error in a change of 1.63 eV, against a bar of 0.50 and 1.60 for predicting no change"}}, "known_limit": "Against 12 measured cases on GaN and SiC, ten of this method's conduction edges were within about 0.8 eV, as often high as low. MgO's was about 3 eV too low, and that of an oxide of Al and Ti 1.5 eV too high. So a change in the barrier for electrons between insulators was no better than predicting none.", "caveats": ["By our own rule, a cell is partly crystallised if its cations' strongest Bragg peak is over half a perfect crystal's. Glassy ones have 0.15 to 0.4 of it, and some lie between.", "The hybrid's gaps of these glasses can miss those of real films by about 2 eV either way. Silica's is 9.9 eV against a measured 8.9 (Afanas'ev and Stesmans, 2000), and MgO's barriers on GaN are 2.3 eV for holes and 0.1 for electrons, against a measured 1.2 and 2.8 (Supardan and colleagues, 2019)."], "against_photoemission": "This very pair wasn't compared. In the check's Ga₂O₃ on GaN, the insulator's conduction edge over the channel's valence edge is 0.38 eV below one group's measured value, and the barrier for holes is within 0.1 eV of one group's measured value. This design may miss by another amount.", "percent_of_stacks_with_a_gap": 100.0, "channel_gap_ev": 3.154, "values": {"electron_barrier_ev": 0.6, "hole_barrier_ev": 1.019, "insulator_gap_ev": 4.773, "density_g_cm3": 4.811, "optical_permittivity": 3.339}, "standard_errors_of_sampling": {"electron_barrier_ev": 0.135, "hole_barrier_ev": 0.138, "insulator_gap_ev": 0.095, "density_g_cm3": 0.048, "optical_permittivity": 0.022}, "partly_crystallised_but_counted_with_the_rest": {"stacks": "0 of 10", "cells_of_the_glass": "0 of 6"}, "definitions": "The barrier for holes is the channel's valence edge less the insulator's, and that for electrons is the insulator's conduction edge less the channel's. By our own rule, the glass's valence edge passes over one filled level for every 20 anions, which in oxides usually puts it 0.2 to 0.7 eV under the highest, and with nitrogen can put it further. Its conduction edge passes over up to as many empty levels that are spread over fewer than ten atoms.", "run_times": ["r²SCAN and HSE06 on the channel's crystal in our DFT code (4 atoms): 11 s on 16 vCPUs (Intel Xeon).", "melt, quench and vibrations of the glass with PET-MAD, 6 runs (125 atoms): 1,600 to 3,230 s each on 4 vCPUs (AMD EPYC, Intel Xeon).", "r²SCAN relaxation of the glass in our DFT code, 6 runs (125 atoms): 247 to 411 s each on 16 vCPUs (AMD EPYC, Intel Xeon).", "levels of the glass in our DFT code, once with HSE06 and twice with dielectric-dependent PBE0, 6 runs (125 atoms): 577 to 704 s each on 16 vCPUs (AMD EPYC, Intel Xeon).", "melt and quench of the insulator on the channel with PET-MAD, 10 runs (307 atoms): 766 to 1,980 s each on 16 vCPUs (AMD EPYC, Intel Xeon).", "r²SCAN relaxation of the stack in our DFT code, 10 runs (397 atoms): 268 to 1,470 s each on 16 vCPUs (AMD EPYC, Intel Xeon)."]}